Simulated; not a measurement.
{"formula": "GaAlO3", "space_group": "R32", "property": "point defect", "of": {"defect": "Pm on Ga's site"}, "method": {"name": "HSE06 supercell at one k-point, with the atoms relaxed from where r²SCAN left them after a search in PBEsol, and corrected for its size, with r²SCAN's changes of energy in a larger supercell of 190 atoms, with the 4f electrons of Pm held in the core, as many as Pm³⁺ has", "program": "VASP 6.6.1, with our DFT code for the band gap and the permittivities, and pydefect 0.10.1 for the correction", "known_error": "This sort of defect wasn't checked systematically, but donors' levels deeper than 0.1 eV were 0.3 eV from measured ones on average, and anion vacancies' 0.5 eV; any level at which the 4f shell of Pm gains or loses an electron is missing, and so is any charge that needs one; it binds localised holes less deeply than our study in r²SCAN, by up to 2 eV in the widest gaps; those tests had no larger supercell and no relaxation in the hybrid."}, "notes": ["Charges from +4 to −2 were calculated, in a supercell of 80 atoms whose images lie 9.8 Å apart. There, at one mean-value k-point, away from Γ, VASP relaxed 41 defect structures with PBEsol, and then, with r²SCAN, the best at each charge that the defect held. A relaxation stops, often at its first step in the second functional, once it is predicted to gain under 4 meV more in the first or 8 meV in the second, and that gain is counted. One that runs out of steps may have up to 50 meV left. The size correction (after Kumagai and Oba) uses a static permittivity of 10.7 to 14.9 by axis.", "An electron that might trap itself beside it wasn't sought.", "The remaining notes are on the crystal's structure and ground state.", "The gap in r²SCAN is typically 20 to 30% too narrow, by our tests."], "caution": "Some of these results are doubtful; see the notes after them.", "structure": {"cell": {"a": 4.876, "c": 13.212}, "sites": [["Ga", "6c", 0, 0, 0.1043], ["Al", "6c", 0, 0, 0.3971], ["O", "9d", 0.3165, 0, 0], ["O", "9e", 0.7055, 0, 0.5]], "relaxed_in": "r²SCAN", "starting_structure": "an ordered model of a disordered alloy, made by putting other elements into a structure from the Materials Project or the Crystallography Open Database and relaxing it with the learned potential PET-OMat"}, "values": {"stable_charges": null, "transition_levels": null}, "ground_state": {"method": "r²SCAN", "program": "our DFT code", "energy_above_hull_meV_per_atom": 20, "magnetic_order": "none"}, "notes_on_the_results": {"notes": ["VASP then relaxed the perfect cell and six of the defect's structures in HSE06, on the same lattice. The perfect cell's atoms hardly moved. The valence-band top is the perfect cell's highest level, moved by r²SCAN's step from its k-point to the true top. The gap of 6.03 eV is HSE06's by our DFT code on r²SCAN's structure, plus the 0.01 eV by which relaxing widened it at the cell's k-point.", "With r²SCAN, VASP also relaxed the states that are stable or nearly so in a larger supercell, of 190 atoms whose images lie 13.0 Å apart, and corrected them likewise. That changed their energies by +0.18 eV at +1 and −0.11 eV at 0. HSE06 wasn't run in that cell, and its energies at those charges are given the same changes. A still larger cell might move a level by up to as much again, either way.", "Its levels in HSE06 aren't settled, since the study in r²SCAN, with self-interaction taken out, traps a hole on it, and the hybrid binds it less than that study does, and by under 0.6 eV if at all, starting from a structure from that study.", "Counting from the valence-band top, the study from r²SCAN's energies, in HSE06's gap of 6.02 eV on r²SCAN's structure, has (+1/0) at 1.09 eV. That study's energy at a charge of +1 isn't plain r²SCAN's, whose self-interaction tends to spread a carrier. The trapped hole's energy is taken from its orbital, as calculated in the same structure without that carrier.", "These further numbers aren't settled. A state at a charge of +3 isn't counted, since a carrier is held only weakly or loosely, and a distortion that wasn't calculated might trap it. If it is counted, then by HSE06's own states, at +4, +3, +2, +1 and 0, (+3/+1) lies 0.17 eV above the valence-band top, and (+1/0) lies 0.49 eV above the valence-band top."]}, "run_times": {"this_property": ["Our DFT code, r²SCAN single point (10 atoms, 100 k-points): 5 s on 4 vCPUs (AMD EPYC).", "Our DFT code, HSE06 single point with band energies (10 atoms, 4×4×4 k-mesh, bands at 3 k-points): 18 s on 16 vCPUs (AMD EPYC).", "Our DFT code, r²SCAN single point with band energies (10 atoms, 6×6×6 k-mesh, bands at 4 k-points): 8 s on 4 vCPUs (AMD EPYC).", "Our DFT code, r²SCAN DFPT Γ-point phonons, permittivity and Born charges with their ground state (10 atoms, 100 k-points, further k-points of its own for the field's response): 11 s on 16 vCPUs (AMD EPYC).", "pydefect, finite-size charge corrections, 54 runs: 2 to 4 s each on 4 vCPUs (AMD EPYC), summing to 2.4 min.", "Its runs, timed or not, include those on the perfect crystal, and the semilocal search for the defect's structures."]}}